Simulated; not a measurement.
{"subject": "Segregation of Ni in place of Al to the coincidence interface of RhAl(110) with O-terminated α-quartz SiO2(0001)", "series": ["Guests in place of Al at the coincidence interface of RhAl(110) with O-terminated α-quartz SiO2(0001), in which the guest changes", "Ni in place of Al at the interfaces of RhAl (CsCl type), in which the other material or the faces that meet changes"], "method": "Plane-wave PAW r²SCAN, at a cutoff of 540 eV, with no spin–orbit coupling, zero-point energy or entropy. The periodic cell has 224 sites and one guest for every 1.25 nm² of the interface, 8.4 Å from its images. Its size is fixed, and its second interface, whose atoms are held, is 12.4 Å away across the RhAl. The learned potential PET-MAD proposed forms at the interface from 87 starts. r²SCAN relaxed 12 of those forms, mostly the likeliest to be lowest. The perfect crystal, in a cell of 128 sites, was searched likewise. Throughout, the perfect crystal included, the guest replaces one Al atom. It may prefer another sort of site, which isn't compared here. A guest beside a vacancy wasn't tried, and a large one may lie lower there. Nor was it tried on the sites of the SiO2 or inside that, where it may lie lower. Relaxations ran to 0.015 eV/Å, looser than the program's default, on 3 k-points with a Gaussian smearing of 0.25 eV. Each energy is a single point on 21 k-points, at a smearing of 0.15 eV, with a search for lower electronic states, extrapolated to no smearing. In those the program solves a few k-points and interpolates to the rest, which isn't its default, and the search's trials take a coarser mesh. The other cells' meshes are about as dense. The other methods are such single points on r²SCAN's lowest structures, scaled to their own volume of RhAl: PBEsol (510 eV, lengths × 0.9977) and RPBE (510 eV, lengths × 1.0142). Neighbours are an element's atoms up to 1.25 times as far as its nearest. A segregation energy is a form's energy less that of the guest's lowest form in the perfect crystal, so a negative one means that the interface binds it. Whether the guest would dissolve or precipitate isn't tested.", "known_errors": "In our tests on 6 cases at interfaces, twice the area moved the lowest segregation energy by 0.04 eV on average (8% of the mean size, and at most 0.11 eV), and the change in the work of separation by 0.07 eV on average (8% of the mean size, and at most 0.18 eV). Harder searches on other potentials found a form over 0.05 eV lower, in the bulk or at the interface, in none of 20 random cases, and on the faces in 4 of 20. None of those tests had a compound wire or SiO2. ", "lab_check": "Too few measurements could be compared to pass or fail our segregation energies at interfaces. Against the only one, a loosely measured enthalpy at Al's interface with Al₂O₃, r²SCAN bound the guest too weakly, by 57% of the measured size.", "clean_interface": {"method": "r²SCAN", "surface_cells_of_wire_and_partner": [10, 6], "angle_between_their_shortest_lattice_vectors_deg": 0.0, "wire_strain_percent": 0, "partner_principal_strains_percent": [0.9, -1.1], "wire_thickness_A": 12.4, "partner_thickness_A": 11.0, "wire_atoms_in_a_full_layer": 20, "wire_atoms_added_at_the_interface": 2, "wires_outer_layers": [{"atoms": 2, "spacing_from_the_partners_first_layer_A": 0.04}, {"atoms": 20, "spacing_from_the_partners_first_layer_A": 2.06}], "pairs_across_the_interface": {"Al-O": {"shortest_A": 1.72, "within_2.24_A": {"pairs_per_nm2": 12.8, "mean_A": 1.83}}, "Al-Si": {"shortest_A": 2.69, "within_2.78_A": {"pairs_per_nm2": 0.8, "mean_A": 2.69}}, "Rh-O": {"shortest_A": 2.26, "within_2.5_A": {"pairs_per_nm2": 2.4, "mean_A": 2.31}}, "Rh-Si": {"shortest_A": 3.27}}, "work_of_separation_J_m2": 5.13, "parted_face": "The faces keep the interface's own arrangement or number of atoms, so they aren't both perfect.", "work_of_adhesion_against_a_perfect_face_J_m2": 4.9, "work_of_parting_one_layer_within_the_wire_J_m2": 3.95, "bonds_that_the_partners_bare_face_formed_A": {"O-O": [1.37, 1.61, 1.61, 1.61, 1.62]}, "partner": "Every layer of it has distorted, by 0.22 to 1.19 Å.", "found_by": "learned potentials' searches over translations and the number of the wire's formula units, with the lowest forms relaxed in r²SCAN. The orientation and termination were chosen, and the interface was kept sharp.", "antisites": "The clean interface already has Rh on a site of the crystal's Al (1.0 Å from the plane). Sites here are named by their atoms in the clean cell. So a guest or vacancy in such an atom's place is really on the other sublattice, and its binding includes that antisite's removal, while the other element in its place restores the crystal's order."}, "in_the_perfect_crystal": [{"form": "in place of Al", "r²SCAN": {"site_without_the_guest": {"neighbours": "8 Rh at a mean 2.58 Å and 6 Al at a mean 2.98 Å", "Voronoi_volume_A3": 13.2}, "guest_to_neighbours_A": {"Rh": [2.6, 2.6, 2.6, 2.6, 2.6, 2.6, 2.6, 2.6], "Al": [2.93, 2.93, 2.93, 2.93, 2.93, 2.93]}, "guest_Voronoi_volume_A3": 13.3, "largest_move_of_the_host_A": 0.05, "guest_Bader_charge_e": 0.14, "guest_Hirshfeld_moment_muB": 0.74}, "PBEsol": {"guest_Hirshfeld_moment_muB": 0.0}, "RPBE": {"guest_Hirshfeld_moment_muB": 0.0}}], "at_the_interface": [{"form": "in place of Al, 3.3 Å from the plane", "such_places_per_nm2": 0.8, "r²SCAN": {"site_without_the_guest": {"neighbours": "8 Rh at a mean 2.55 Å and 6 Al at a mean 3.02 Å", "Voronoi_volume_A3": 13.1}, "guest_to_neighbours_A": {"Rh": [2.47, 2.54, 2.54, 2.56, 2.56, 2.6, 2.6, 2.61], "Al": [2.87, 2.89, 2.91, 3.05, 3.06, 3.2]}, "guest_Voronoi_volume_A3": 13.0, "largest_move_of_the_host_A": 0.05, "guest_Bader_charge_e": 0.2, "guest_Hirshfeld_moment_muB": 0.92, "segregation_energy_eV": 0.58}, "PBEsol": {"guest_Hirshfeld_moment_muB": 0.0}, "RPBE": {"guest_Hirshfeld_moment_muB": 0.46}}, {"form": "in place of Al, 3.3 Å from the plane", "such_places_per_nm2": 0.8, "r²SCAN": {"site_without_the_guest": {"neighbours": "8 Rh at a mean 2.55 Å and 6 Al at a mean 3.04 Å", "Voronoi_volume_A3": 13.0}, "guest_to_neighbours_A": {"Rh": [2.44, 2.47, 2.57, 2.59, 2.59, 2.6, 2.61, 2.61], "Al": [2.9, 2.91, 2.95, 2.96, 3.1, 3.23]}, "guest_Voronoi_volume_A3": 13.0, "largest_move_of_the_host_A": 0.05, "guest_Bader_charge_e": 0.25, "guest_Hirshfeld_moment_muB": 0.99, "segregation_energy_eV": 0.65}}, {"form": "in place of Al, 3.2 Å from the plane", "such_places_per_nm2": 0.8, "r²SCAN": {"site_without_the_guest": {"neighbours": "8 Rh at a mean 2.57 Å and 6 Al at a mean 3.00 Å", "Voronoi_volume_A3": 13.1}, "guest_to_neighbours_A": {"Rh": [2.46, 2.54, 2.56, 2.57, 2.59, 2.59, 2.62, 2.63], "Al": [2.85, 2.93, 2.93, 2.94, 3.01, 3.17]}, "guest_Voronoi_volume_A3": 13.1, "largest_move_of_the_host_A": 0.04, "guest_Bader_charge_e": 0.24, "guest_Hirshfeld_moment_muB": 0.99, "segregation_energy_eV": 0.65}}, {"form": "in place of Al, 3.2 Å from the plane", "such_places_per_nm2": 0.8, "r²SCAN": {"site_without_the_guest": {"neighbours": "8 Rh at a mean 2.56 Å and 6 Al at a mean 3.00 Å", "Voronoi_volume_A3": 13.0}, "guest_to_neighbours_A": {"Rh": [2.43, 2.53, 2.57, 2.57, 2.59, 2.61, 2.61, 2.62], "Al": [2.88, 2.91, 2.94, 2.95, 3.02, 3.11]}, "guest_Voronoi_volume_A3": 13.0, "largest_move_of_the_host_A": 0.05, "guest_Bader_charge_e": 0.27, "guest_Hirshfeld_moment_muB": 1.04, "segregation_energy_eV": 0.67}}, {"form": "in place of Al, 3.3 Å from the plane", "such_places_per_nm2": 0.8, "r²SCAN": {"site_without_the_guest": {"neighbours": "8 Rh at a mean 2.55 Å and 5 Al at a mean 3.00 Å", "Voronoi_volume_A3": 12.9}, "guest_to_neighbours_A": {"Rh": [2.45, 2.51, 2.55, 2.58, 2.59, 2.59, 2.6, 2.61], "Al": [2.85, 2.87, 2.93, 2.99, 3.2]}, "guest_Voronoi_volume_A3": 13.0, "largest_move_of_the_host_A": 0.05, "guest_Bader_charge_e": 0.26, "guest_Hirshfeld_moment_muB": 1.05, "segregation_energy_eV": 0.68}}, {"form": "in place of Al, 3.2 Å from the plane", "such_places_per_nm2": 0.8, "r²SCAN": {"site_without_the_guest": {"neighbours": "8 Rh at a mean 2.56 Å and 6 Al at a mean 2.99 Å", "Voronoi_volume_A3": 13.0}, "guest_to_neighbours_A": {"Rh": [2.46, 2.48, 2.58, 2.58, 2.59, 2.6, 2.6, 2.61], "Al": [2.9, 2.91, 2.94, 2.97, 3.01, 3.08]}, "guest_Voronoi_volume_A3": 13.0, "largest_move_of_the_host_A": 0.04, "guest_Bader_charge_e": 0.27, "guest_Hirshfeld_moment_muB": 1.04, "segregation_energy_eV": 0.71}}, {"form": "in place of Al, 0.9 Å from the plane (the roomiest site)", "such_places_per_nm2": 0.8, "r²SCAN": {"site_without_the_guest": {"neighbours": "1 O at a mean 1.80 Å", "Voronoi_volume_A3": 14.4}, "guest_to_neighbours_A": {"O": [1.93], "Rh": [2.52, 2.54, 2.62, 2.68, 2.69, 2.74]}, "guest_Voronoi_volume_A3": 14.8, "largest_move_of_the_host_A": 0.16, "guest_Bader_charge_e": 0.42, "guest_Hirshfeld_moment_muB": 0.99, "segregation_energy_eV": 0.95}}, {"form": "in place of Al, 0.9 Å from the plane, towards the SiO2 (the tightest site)", "such_places_per_nm2": 0.8, "r²SCAN": {"site_without_the_guest": {"neighbours": "4 O at a mean 1.86 Å", "Voronoi_volume_A3": 9.3}, "guest_to_neighbours_A": {"O": [1.9, 1.93, 2.02, 2.03], "Rh": [2.58, 2.65]}, "guest_Voronoi_volume_A3": 10.5, "largest_move_of_the_host_A": 0.68, "guest_Bader_charge_e": 1.05, "guest_Hirshfeld_moment_muB": 1.47, "segregation_energy_eV": 2.09}}], "lowest_form": {"segregation_energy_eV": {"r²SCAN": 0.58, "PBEsol": 0.67, "RPBE": 0.65}, "agreement": "The methods agree on the sign. In r²SCAN, PBEsol and RPBE the guest prefers the bulk. They span 0.09 eV, or 13% of the largest."}, "cohesion": {"method": "The cell is parted between its two materials by 13 Å of vacuum, with a dipole correction, and relaxed. The change in the work of separation is the guest's energy on the faces less that in its lowest form at the interface (Rice and Wang's measure), so a positive one strengthens it and a negative one embrittles it. This is ideal brittle parting, with no plasticity, and it matters only as far as the guest gathers there. r²SCAN relaxed 4 of the potential's forms on the faces. The two materials stay joined at the cell's second interface.", "lab_check": "This sort missed its lab check, of the sign of a guest's effect on adhesion. With the guest in the lowest form that counted on either face, r²SCAN (in some cases r²SCAN+rVV10) had the right sign in 12 of 13 cases where it lowers a measured adhesion, and in 6 of 11 where it raises one (3 of 11 before we found values on oxides' faces unsound, and stopped counting them). With the guest kept on the wire's face those were 9 of 13 and 9 of 11. Most of the measurements are loose, and a bare face can be far more reactive than a real one.", "doubts": ["The bare oxygen-rich face is far more reactive than a real one, and the lowest way of pairing its oxygens wasn't searched for.", "Some of these results are doubtful; see the notes after them."], "with_the_guest_on_the_face_of_the_wire": {"form": "in the outermost plane of the face of RhAl, with one Al site left empty 2.5 Å away", "r²SCAN": {"site_without_the_guest": {"neighbours": "2 Rh at a mean 2.37 Å and 2 Al at a mean 2.83 Å"}, "guest_off_that_site_A": 2.48, "guest_to_neighbours_A": {"Al": [2.32, 2.4], "Rh": [2.34, 2.78, 2.83]}, "largest_move_of_the_host_A": 0.2, "guest_Bader_charge_e": -0.46, "guest_Hirshfeld_moment_muB": 0.71, "change_in_work_function_eV": 0.16, "segregation_energy_eV": -0.58}, "PBEsol": {"guest_Hirshfeld_moment_muB": 0.0}, "RPBE": {"guest_Hirshfeld_moment_muB": 0.31}, "change_in_work_of_separation_eV_per_guest": {"r²SCAN": -1.16, "PBEsol": -1.07, "RPBE": -1.28}, "at_this_coverage": {"r²SCAN": {"J_m2": -0.15, "percent_of_the_clean_work": -2.9}}, "agreement": "The methods agree on the sign. In r²SCAN, PBEsol and RPBE it lowers the work of this parting, which may not be the easiest. They span 0.21 eV, or 16% of the largest."}, "with_the_guest_on_the_face_of_the_other_material": "No value is given. That parting may be the easier one.", "notes_on_the_results": {"doubts": ["In r²SCAN, PBEsol and RPBE, on the faces, the cell without the guest is magnetic, and the guest can change its moments.", "The clean RhAl parts more easily within itself, so this isn't where the joint would break, and its own atoms may also gain by staying on the other face.", "So its faces are metastable, and the value of a guest that disturbs them is unsure by up to about 2.0 eV."]}}, "structure": {"about": "The lowest form at the interface, relaxed in r²SCAN, in Å, from the guest outwards. The interface is normal to z.", "cell": [[0.0, 8.425, 0.0], [-14.893, 0.0, 0.0], [0.569, 0.2, 23.412]], "atoms": "Ni 0.00 0.00 0.00; Rh 1.55 -0.10 1.92; Rh -1.36 0.02 2.14; Rh -1.44 -2.09 0.07; Rh -1.46 0.02 -2.10; Rh -1.44 2.12 0.06; Rh 1.54 2.09 -0.04; Rh 1.54 -2.10 0.00; Rh 1.54 0.00 -2.11; Al -2.86 0.03 0.11; Al 0.05 -2.07 -2.01; Al 0.03 2.09 -2.03; Al 3.05 0.01 0.00; Al 0.20 2.06 2.26; Al 0.06 -2.07 2.44; Al -2.92 -2.09 -2.01; Al -2.92 2.12 -2.02; Al 0.05 0.01 -4.20; Al 3.01 -2.10 -2.04; Al -2.94 -2.00 2.24; Al 0.04 -4.20 0.02; Al 3.02 2.10 -2.06; Rh 2.96 2.08 2.25; Al -2.87 2.09 2.49; Al 2.98 -2.17 2.39; O -1.18 0.01 4.38; O 0.21 2.25 4.11; Rh -1.44 4.15 2.01; Al 2.54 -0.12 4.13; Rh 1.53 -4.17 1.96; Rh -1.44 -2.09 -4.15; Rh -4.41 0.02 -2.06; Rh -4.41 -2.07 0.03; Rh -4.46 -0.04 1.98; Rh -1.44 2.12 -4.16; Rh -4.41 2.11 0.04; Rh -1.44 -4.19 -2.08; Rh 1.53 2.13 -4.17; Rh 1.53 -2.12 -4.17; O -0.27 -2.50 4.26; Rh 1.53 -4.21 -2.11; Rh 4.50 -0.14 2.06; Rh 4.53 -2.10 0.00; Rh 4.53 0.00 -2.09; Rh 4.54 2.09 0.00; Al -2.94 0.01 -4.19; Al -2.94 -4.20 0.02; Al 3.01 -0.01 -4.19; Al 3.02 4.19 -0.04; Si -0.21 1.02 5.10; O 2.88 -1.94 4.26; O -2.77 -2.93 3.76; O 1.30 0.23 5.55; O -3.26 2.29 4.22; Al 0.29 4.08 4.23; Al -5.92 0.01 0.03; Al 0.05 -4.21 -4.21; Si -1.74 -2.76 4.99; Al 6.00 0.00 0.05; O 4.09 0.41 4.64; Rh -4.40 4.19 1.98; Rh 4.44 -4.18 1.92; Rh -4.41 -2.10 -4.14; Rh -4.42 2.13 -4.13; Rh -1.44 0.02 -6.25; Rh -4.42 -4.19 -2.07; Rh 1.52 0.02 -6.25; Rh 4.51 -2.11 -4.14; Rh 4.52 2.10 -4.16; Rh 4.52 -4.21 -2.11; Al -5.90 -2.10 -2.02; Al -5.90 2.12 -2.01; Al 0.05 -2.11 -6.26; Al -2.92 -4.20 -4.19; Al -5.87 -2.11 2.34; Al 5.90 2.07 2.30; Al 0.06 2.12 -6.33; Al 6.01 -2.10 -2.03; Al 6.02 2.11 -2.04; Al 3.03 -4.21 -4.23; Al -5.94 2.16 2.27; O -3.85 0.06 5.51; O -0.63 1.78 6.47; O -5.52 1.16 3.70; Si -4.45 1.44 4.90; Al 6.00 -2.13 2.34; Si 2.67 -2.99 5.51; O 1.76 4.20 5.10; O -2.47 -2.07 6.24; O -1.14 4.18 5.57; Al -5.89 0.00 -4.16; Si 1.52 -0.60 7.04; Al -5.90 -4.20 0.07; Al -2.94 -2.09 -6.28; Al -2.96 2.11 -6.28; O 1.97 -2.09 6.66; Al 3.03 2.09 -6.27; Al 3.02 -2.11 -6.30; Al 6.00 -4.21 0.01; Al 6.01 0.00 -4.20; O 5.79 2.33 4.02; Si 5.24 1.40 5.20; O -6.05 -1.92 4.08; Si -3.40 -0.82 6.77; Rh -4.41 0.00 -6.23; Rh -1.44 -4.21 -6.26; Rh -7.40 0.01 -2.07; Rh 4.50 -0.04 -6.22; Rh -7.39 2.13 0.02; Rh -7.39 -2.11 0.04; Rh 7.47 -0.03 1.97; O 0.09 -0.62 7.73; Rh 1.54 -4.24 -6.31; Si -1.05 3.26 6.96; O 4.07 -3.57 6.07; O 6.58 -3.09 3.76; O 4.58 2.26 6.41; O -2.47 -0.04 7.84; O -5.23 2.14 6.14; O 2.67 0.09 7.92; Al -5.91 -4.21 -4.19; Al 0.01 0.09 -8.39; Al 6.01 -4.22 -4.20; Rh -1.44 -2.18 -8.19; Rh -1.51 2.08 -8.23; Rh 1.53 -2.15 -8.22; O -2.49 3.26 7.61; Rh 1.64 1.98 -8.29; O 6.46 0.53 5.82; Rh -7.39 -2.10 -4.13; Rh -7.39 2.11 -4.13; Rh -4.40 -4.20 -6.26; Rh 7.44 4.12 1.99; Rh -7.39 -4.20 -2.08; Si -1.14 -0.24 8.71; Rh 4.51 -4.21 -6.29; O 0.08 3.91 7.92; Al -5.91 2.10 -6.24; Al -5.92 -2.10 -6.25; Al 6.01 -2.13 -6.22; O 2.68 3.41 7.78; Al 6.00 2.11 -6.24; Al -2.92 0.00 -8.47; Si 4.14 3.62 7.12; O -4.75 -1.25 7.57; Si -7.16 -2.76 4.88; O 5.12 -0.86 7.60; O -6.44 -4.08 5.49; O 7.00 -2.03 6.12; Si 6.56 -0.69 6.88; Rh 4.51 1.92 -8.20; O -0.84 1.16 9.46; Al 0.13 -4.26 -8.59; Si 4.05 -0.36 8.69; Rh -4.55 1.93 -8.22; Rh -4.49 -2.13 -8.22; Si -5.98 3.43 6.73; Rh -7.37 -0.01 -6.23; Rh 4.57 -2.17 -8.22; Si 1.46 3.77 8.77; Al 3.40 -0.13 -9.22; O 0.12 -0.91 -9.85; Al -3.00 -4.15 -8.51; O -1.25 -1.43 9.78; Al 3.06 -4.18 -8.55; O -4.95 4.15 7.77; Si -3.61 3.86 8.62; O -3.09 -3.17 9.23; O 1.76 -3.28 9.56; O 1.33 2.58 9.84; Al 6.06 -0.01 -8.29; Si -5.78 -0.61 8.65; O 3.77 -1.59 9.69; O -2.69 -0.31 -10.17; O 5.19 4.00 8.26; Rh -7.39 -4.23 -6.23; O 4.58 0.91 9.53; O -5.29 0.83 9.17; Si 0.27 1.60 10.56; O 2.31 0.25 -10.52; O 2.32 3.32 -10.00; O -7.23 -0.38 8.01; Al -6.11 -0.09 -8.93; O -2.58 3.40 -10.00; O -3.80 2.83 9.84; Si -2.15 -2.61 10.42; Al -5.86 -4.19 -8.39; O -0.19 -4.08 -10.29; O 1.01 0.26 11.04; O 7.59 3.06 7.59; Si 1.12 -0.67 -11.10; Rh -7.41 2.01 -8.20; Si 2.88 -2.64 10.54; O 4.61 -1.12 -10.21; Rh -7.47 -2.32 -8.20; Si -4.54 1.53 10.42; O -5.23 -0.94 -10.21; Si 6.67 3.66 8.77; Al 6.14 4.06 -9.00; O -3.51 0.49 11.08; O 4.57 4.11 -9.91; O -5.88 -1.57 9.96; O -1.23 -3.79 11.00; Si -1.38 3.61 -11.07; O -5.33 3.46 -9.91; Si -3.90 -0.78 -11.12; O -0.97 2.13 -11.59; O 1.64 -2.10 -11.63; O 7.06 -0.56 -9.79; Si 3.56 3.44 -11.04; Si 5.58 1.52 10.64; O -3.04 -2.02 11.62; O 6.60 2.57 9.96; O 7.27 -3.39 9.37; O 3.85 -3.81 11.13; O 4.17 2.07 -11.61; Si 6.01 -0.99 -11.01; O 7.03 3.09 -10.24; Si -6.79 -2.74 10.58; O -5.59 1.99 11.58; O 6.48 0.36 11.30; Si -6.46 3.17 -11.04; O -5.88 -3.84 11.30; O 7.07 -2.15 11.70"}, "run_times": ["relaxations with the learned potential PET-MAD, which propose the guest's sites, 3 runs (128 to 224 atoms): 44 to 541 s each on 16 vCPUs (AMD EPYC, Intel Xeon).", "r²SCAN relaxation, 2 runs (128 atoms): 124 to 716 s each on 8 vCPUs (AMD EPYC, AMD EPYC 9755).", "r²SCAN single point, with a search for lower electronic states, in the DFT code, 4 runs (128 to 224 atoms): 39 to 127 s each on one H200.", "r²SCAN single point, with a search for lower electronic states, in the DFT code (128 atoms): 1,425 s on 16 vCPUs (AMD EPYC 9755).", "PBEsol stresses of the perfect crystal, for its lattice, in the DFT code (2 atoms): 10 s on 16 vCPUs (AMD EPYC).", "PBEsol single point, with a search for lower electronic states, in the DFT code (128 atoms): 215 s on 16 vCPUs (AMD EPYC).", "PBEsol single point, with a search for lower electronic states, in the DFT code, 3 runs (128 to 224 atoms): 21 to 78 s each on one H200.", "RPBE stresses of the perfect crystal, for its lattice, in the DFT code (2 atoms): 8 s on 16 vCPUs (AMD EPYC).", "RPBE single point, with a search for lower electronic states, in the DFT code (128 atoms): 469 s on 16 vCPUs (AMD EPYC 9755).", "RPBE single point, with a search for lower electronic states, in the DFT code, 3 runs (128 to 224 atoms): 27 to 73 s each on one H200.", "r²SCAN relaxation, 2 runs (224 atoms): 18 to 46 s each on one H200.", "r²SCAN relaxation, 10 runs (224 atoms): 334 to 2,658 s each on 16 vCPUs (AMD EPYC, AMD EPYC 9755, Intel Xeon, Intel Xeon 6975P-C).", "r²SCAN relaxation, 12 runs (224 atoms): 20 to 56 s each on one H100.", "r²SCAN single point, with a search for lower electronic states, in the DFT code, 11 runs (224 atoms): 54 to 197 s each on one H100.", "PBEsol single point, with a search for lower electronic states, in the DFT code, 3 runs (224 atoms): 48 to 92 s each on one H100.", "RPBE single point, with a search for lower electronic states, in the DFT code, 3 runs (224 atoms): 39 to 114 s each on one H100."]}